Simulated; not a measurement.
{"formula": "K2LiInP2", "space_group": "Cmce", "property": "electric field gradients and quadrupole couplings", "method": {"name": "r²SCAN", "program": "dft", "known_error": "In our tests on 74 crystals, 83 quadrupole couplings of various elements lay typically 10% from the measured ones, and within 25% four times in five, though small ones can be far off."}, "notes": ["The gradients are for atoms at rest. Vzz is the tensor's principal value of largest size. A coupling is the size of eQVzz/h, for the isotope's tabulated quadrupole moment Q (Stone, IAEA, INDC(NDS)-0833, 2021). A site's number counts its element's sites in the structure's order.", "Spin–orbit coupling is left out, which can move the gradients at and beside In. In our tests it moved some heavy elements' by next to nothing, and Bi's in Bi₂Se₃ by over half.", "The remaining notes are on the crystal's structure and ground state.", "The gap in r²SCAN is typically 20 to 30% too narrow, by our tests."], "caution": "Some of these results are doubtful; see the notes after them.", "structure": {"cell": {"a": 12.56, "b": 15.244, "c": 6.24}, "sites": [["K", "8e", 0.25, 0.1779, 0.25], ["K", "8f", 0, 0.1744, 0.723], ["Li", "8d", 0.3812, 0, 0], ["In", "8d", 0.1325, 0, 0], ["P", "8e", 0.25, 0.4019, 0.25], ["P", "8f", 0, 0.0953, 0.228]], "relaxed_in": "r²SCAN", "starting_structure": "a guess, made by putting other elements into another crystal's structure, and relaxing or resizing it with learned potentials"}, "values": {"sites": {"K1": {"Vzz_1e21_V_per_m2": -0.35, "asymmetry": 0.36, "isotope": "39K", "quadrupole_coupling_size_MHz": 0.511, "highest_NQR_line_MHz": 0.261}, "K2": {"Vzz_1e21_V_per_m2": 0.63, "asymmetry": 0.42, "isotope": "39K", "quadrupole_coupling_size_MHz": 0.912, "highest_NQR_line_MHz": 0.469}, "Li": {"Vzz_1e21_V_per_m2": 0.024, "asymmetry": 0.99, "isotope": "7Li", "quadrupole_coupling_size_MHz": 0.024, "highest_NQR_line_MHz": 0.014}, "In": {"Vzz_1e21_V_per_m2": 1.2, "asymmetry": 0.94, "Vzz_axis": "at 67° to its shortest bond (to P)", "isotope": "115In", "quadrupole_coupling_size_MHz": 22.5, "highest_NQR_line_MHz": 3.46}, "P1": {"Vzz_1e21_V_per_m2": -6.03, "asymmetry": 0.57}, "P2": {"Vzz_1e21_V_per_m2": -5.34, "asymmetry": 0.23}}}, "ground_state": {"method": "r²SCAN", "program": "dft", "energy_above_hull_meV_per_atom": 0, "magnetic_order": "none"}, "notes_on_the_results": {"notes": ["By Löwdin's projections, In's p orbital along the axis of Vzz holds 0.65 electrons, and the two across it 0.65 each on average. These counts move charge from anions to cations, so they compare only between sites with like neighbours, and to about 0.03 electron. In our tests an imbalance of under 0.2 electron followed the gradient poorly.", "Where the asymmetry is near 1, Vzz's sign and axis say little.", "The remaining notes are on the crystal's structure and ground state.", "Learned potentials relaxed some other structures of this formula and put them higher, and DFT didn't calculate them, so one may still be lower."]}, "run_times": {"this_property": ["r²SCAN single point with electric field gradients (24 atoms, 72 k-points): 15 s on 16 vCPUs (Intel Xeon).", "r²SCAN single point (24 atoms, 72 k-points): 34 s on 16 vCPUs (Intel Xeon).", "Together these used 13 vCPU-minutes."]}}